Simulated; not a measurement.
{"material": "amorphous SiO₂/largely crystalline HfO₂ with an oxide layer of 50% Li and 50% U", "family": "dipole layers between amorphous silica and largely crystalline hafnia", "design": {"dopant": "Li", "codopant": "U", "share": 50}, "added_cations_1e14_per_cm2": {"Li": 3.63, "U": 3.63}, "method": "Learned potentials made this structure. NEP89 quenched the two films, and PET-MAD relaxed them, and then, with every mass set to 25 u, melted the middle of the stack at 5000 K, held it at 3200 K for 4.5 ps, cooled it to 1400 K in 9 ps and then to 100 K, and relaxed it. r²SCAN at 500 eV (PAW, Γ point, dipole correction) then relaxed it for up to 12 steps, towards 0.12 eV/Å. Atoms tagged 0 stayed where the potentials put them, and those tagged 2 moved as one body. The undoped stacks' and crystalline oxides' values were calculated beforehand in the DFT code, with the same PAW files. A threshold shift is the vacuum step of a blank, which is the same stack with a layer of HfO₂, less this stack's.", "check_against_measurements": "This method missed its check: for six elements, differences between mean shifts were 0.32 V off, where 0.25 was allowed and predicting no change gives 0.44. That supports a large change's direction, and not its size. The other quantities are unchecked. No measured shift was compared for Li. No measured shift was compared for U.", "limits": "There is no silicon channel, gate metal or fixed charge, and the layer was put at the interface by hand. The potentials have no explicit long-range electrostatics. PET-MAD's energies favour large dipoles more than r²SCAN's do, so it probably exaggerates differences between layers. The slab's free faces can set its gap. The melt's height is fixed by an assumed volume for each oxide, which the added thickness mostly repeats.", "note": "This is one small glass. Its step scatters from glass to glass by 0.6 to 1.2 V, depending on the layer, so only the mean of many is a prediction. A state's shares are as the DFT code divides it among the atoms, and another division would give other shares.", "zero_of_the_shifts": "The blank only adds HfO₂ to HfO₂, which should shift nothing, yet its vacuum step lies 0.26 ± 0.05 V from that of the stack with no layer, for an unknown cause. So the zero of these shifts is unsure by about that much, and those from the blank were mostly more negative than the measured ones.", "threshold_shift_of_all_cells_V": {"mean": -0.603, "standard_error": 0.077, "cells": 122, "mean_from_the_stack_with_no_layer": -0.338}, "r2SCAN": {"vacuum_step_hafnia_less_silica_eV": -1.355, "slab_gap_eV": 1.369, "highest_filled_state_shares": {"O": 0.95, "Si": 0.0, "Hf": 0.05, "U": 0.0, "Li": 0.0}, "lowest_empty_state_shares": {"O": 0.09, "Si": 0.0, "Hf": 0.0, "U": 0.91, "Li": 0.0}, "threshold_shift_V": -0.068, "largest_force_left_eV_per_angstrom": 0.11, "dopants": {"Li": {"effective_coordination_number": 3.37, "oxygen_bond_angstrom": 1.942, "share_of_its_oxygens_on_Si": 0.38, "share_of_its_oxygens_on_Hf": 0.69}, "U": {"effective_coordination_number": 4.1, "oxygen_bond_angstrom": 1.978, "share_of_its_oxygens_on_Si": 0.28, "share_of_its_oxygens_on_Hf": 0.67}}, "Si_O_Si_bridges": 43, "oxygens_on_one_Si": 10, "O_O_bonds": 0}, "structure_from_the_learned_potentials": {"cell_angstrom": [10.5, 10.5, 29.0], "elements": "O O Si O O O O O O Si Si O Si Si Si O O O Si O O O Si O O O Si Si O O Si O O O Si O Si O O Si O O O O O Si O Si O Si Si O O Si Si Si O O O O O Si O O O O Si Si O O O O Hf Hf O Hf O O Hf O Hf O O Hf Hf O Hf O Hf O O O O O O Hf O O O O O Hf O Hf O O Hf Hf O O Hf O O O O O O O O O Hf O O O O Hf O O Hf Hf Hf O O Hf O Hf Hf O O O O O Hf O U O O O O Li O Li O U O O U O Li U Li O O O O O", "tags": "1000010001111101010001000001111010010001110111011001110010010001001010101112121211112221212222111111221111212121222121221211221211112222222211221111111111111111111111", "positions_angstrom": [[5.161, 4.422, 10.12], [2.27, 1.735, 8.369], [4.449, 5.534, 6.172], [8.019, 7.15, 5.179], [8.524, 3.012, 6.404], [0.552, 4.527, 10.43], [5.318, 6.712, 5.431], [0.569, 9.319, 8.619], [6.514, 10.289, 7.669], [2.989, 0.774, 9.525], [0.259, 8.214, 11.779], [5.872, 9.03, 9.777], [0.623, 0.812, 11.57], [6.399, 1.358, 13.005], [6.81, 8.898, 8.487], [9.154, 0.595, 15.588], [5.598, 1.404, 5.806], [8.342, 8.998, 9.092], [6.651, 0.181, 6.071], [6.735, 7.722, 7.377], [9.37, 0.597, 7.823], [8.504, 3.856, 10.915], [8.494, 4.187, 7.516], [1.124, 5.967, 8.295], [9.398, 8.479, 6.87], [2.342, 7.92, 7.148], [1.857, 1.486, 6.782], [9.881, 3.436, 10.145], [4.502, 0.885, 10.117], [10.28, 1.95, 10.71], [8.277, 3.812, 12.523], [7.057, 4.287, 8.217], [3.99, 4.606, 12.466], [2.818, 5.676, 6.078], [5.484, 4.293, 8.561], [0.754, 1.205, 13.145], [4.62, 2.615, 6.304], [8.17, 0.663, 5.634], [8.886, 5.684, 7.1], [5.375, 10.192, 10.823], [3.7, 8.125, 19.203], [5.059, 6.723, 11.38], [1.88, 10.378, 6.55], [5.118, 2.327, 12.83], [6.554, 0.466, 11.631], [1.308, 5.874, 9.917], [4.791, 5.529, 7.767], [4.244, 5.37, 11.074], [4.588, 9.278, 11.92], [1.972, 9.331, 7.783], [1.638, 6.504, 6.828], [5.048, 0.269, 18.018], [10.491, 7.85, 17.059], [5.108, 7.855, 12.532], [9.27, 1.555, 6.5], [6.573, 7.714, 5.757], [0.702, 7.251, 10.545], [0.367, 1.914, 6.223], [4.869, 4.063, 5.572], [5.162, 4.144, 14.842], [4.868, 2.918, 7.906], [9.285, 6.987, 6.218], [3.149, 9.836, 8.775], [7.469, 5.081, 13.07], [9.59, 3.572, 8.544], [6.321, 9.27, 5.285], [4.328, 3.496, 13.596], [9.541, 9.507, 8.126], [2.069, 0.781, 10.84], [3.066, 2.214, 5.984], [2.87, 5.727, 10.3], [0.346, 6.641, 5.826], [5.135, 4.522, 19.7], [8.521, 4.606, 19.647], [10.026, 0.478, 20.083], [3.136, 0.759, 22.284], [6.551, 0.711, 20.136], [8.386, 9.851, 21.805], [6.37, 1.802, 18.356], [6.634, 7.446, 23.818], [1.882, 0.998, 15.035], [0.9, 9.616, 15.169], [1.459, 5.772, 18.087], [10.278, 1.895, 18.67], [10.135, 6.007, 22.295], [3.132, 4.632, 23.768], [8.389, 3.342, 23.391], [6.45, 6.623, 15.468], [4.887, 8.594, 23.389], [8.477, 8.978, 18.064], [1.387, 7.123, 22.002], [4.884, 1.877, 21.998], [4.886, 7.125, 22.0], [3.134, 9.883, 23.752], [9.544, 7.486, 12.55], [8.199, 10.044, 19.695], [0.965, 0.75, 17.401], [3.199, 10.034, 14.472], [9.746, 3.705, 13.194], [9.964, 4.036, 17.979], [10.134, 7.445, 23.818], [3.136, 6.006, 22.295], [1.741, 2.767, 18.942], [10.114, 5.823, 16.923], [8.341, 1.173, 18.246], [10.083, 5.857, 20.152], [6.635, 6.009, 22.292], [3.064, 1.409, 18.277], [10.14, 2.192, 23.811], [6.879, 3.346, 19.558], [8.386, 8.596, 23.39], [3.336, 1.423, 16.293], [8.391, 4.601, 21.812], [1.39, 1.876, 21.993], [1.381, 9.848, 21.804], [9.992, 3.216, 20.224], [6.638, 9.888, 23.761], [3.189, 5.38, 19.98], [4.891, 9.849, 21.806], [10.14, 4.635, 23.769], [1.132, 4.539, 19.699], [3.136, 2.189, 23.818], [6.696, 5.772, 20.177], [0.661, 2.89, 15.378], [4.881, 4.599, 21.812], [4.885, 3.342, 23.393], [8.553, 8.432, 15.08], [6.636, 4.635, 23.763], [3.28, 6.618, 18.113], [4.889, 9.596, 19.728], [8.168, 6.893, 13.817], [4.537, 2.813, 18.698], [8.384, 7.126, 22.001], [10.138, 0.757, 22.285], [6.636, 2.195, 23.814], [1.386, 8.592, 23.389], [6.636, 0.76, 22.286], [3.138, 7.443, 23.821], [10.135, 9.886, 23.76], [8.387, 1.876, 21.998], [4.982, 5.53, 17.886], [8.086, 5.747, 17.846], [1.388, 3.341, 23.391], [1.386, 4.597, 21.81], [6.666, 4.958, 16.155], [1.472, 5.481, 12.888], [6.878, 3.186, 16.793], [7.716, 2.349, 13.034], [2.88, 2.895, 14.071], [7.17, 9.46, 14.281], [8.894, 5.515, 15.324], [7.251, 7.217, 18.873], [6.614, 7.995, 13.109], [1.052, 4.252, 14.12], [3.149, 7.745, 16.397], [4.089, 7.407, 13.729], [9.694, 9.545, 16.473], [6.279, 0.499, 14.328], [9.468, 1.818, 14.001], [2.366, 8.111, 14.628], [4.727, 0.375, 15.349], [3.318, 0.486, 20.059], [6.647, 8.677, 19.817], [1.551, 8.282, 12.817], [10.474, 9.792, 11.424], [1.103, 5.976, 15.432]]}, "structure_after_r2SCAN": {"cell_angstrom": [10.5, 10.5, 29.0], "elements": "O O Si O O O O O O Si Si O Si Si Si O O O Si O O O Si O O O Si Si O O Si O O O Si O Si O O Si O O O O O Si O Si O Si Si O O Si Si Si O O O O O Si O O O O Si Si O O O O Hf Hf O Hf O O Hf O Hf O O Hf Hf O Hf O Hf O O O O O O Hf O O O O O Hf O Hf O O Hf Hf O O Hf O O O O O O O O O Hf O O O O Hf O O Hf Hf Hf O O Hf O Hf Hf O O O O O Hf O U O O O O Li O Li O U O O U O Li U Li O O O O O", "tags": "1000010001111101010001000001111010010001110111011001110010010001001010101112121211112221212222111111221111212121222121221211221211112222222211221111111111111111111111", "positions_angstrom": [[5.157, 4.439, 10.126], [2.27, 1.735, 8.369], [4.449, 5.534, 6.172], [8.019, 7.15, 5.179], [8.524, 3.012, 6.404], [0.429, 4.609, 10.439], [5.318, 6.712, 5.431], [0.569, 9.319, 8.619], [6.514, 10.289, 7.669], [3.011, 0.787, 9.502], [0.266, 8.285, 11.704], [5.879, 9.036, 9.783], [0.653, 0.909, 11.526], [6.323, 1.392, 12.985], [6.81, 8.898, 8.487], [8.906, 0.642, 15.244], [5.598, 1.404, 5.806], [8.344, 8.999, 9.094], [6.651, 0.181, 6.071], [6.735, 7.722, 7.377], [9.37, 0.597, 7.823], [8.399, 3.855, 10.873], [8.494, 4.187, 7.516], [1.124, 5.967, 8.295], [9.398, 8.479, 6.87], [2.342, 7.92, 7.148], [1.857, 1.486, 6.782], [9.814, 3.473, 10.141], [4.531, 0.915, 10.061], [10.264, 1.999, 10.673], [8.173, 3.846, 12.479], [7.057, 4.287, 8.217], [3.975, 4.677, 12.485], [2.818, 5.676, 6.078], [5.484, 4.293, 8.561], [0.787, 1.434, 13.064], [4.62, 2.615, 6.304], [8.17, 0.663, 5.634], [8.886, 5.684, 7.1], [5.358, 10.212, 10.793], [3.992, 8.31, 19.043], [4.94, 6.783, 11.322], [1.88, 10.378, 6.55], [5.077, 2.389, 12.742], [6.525, 0.464, 11.643], [1.272, 5.892, 9.909], [4.791, 5.529, 7.767], [4.206, 5.381, 11.052], [4.483, 9.342, 11.857], [1.972, 9.331, 7.783], [1.638, 6.504, 6.828], [5.343, 0.502, 17.825], [10.775, 7.997, 16.478], [4.982, 7.916, 12.473], [9.27, 1.555, 6.5], [6.573, 7.714, 5.757], [0.728, 7.316, 10.485], [0.367, 1.914, 6.223], [4.869, 4.063, 5.572], [5.24, 4.158, 14.814], [4.868, 2.918, 7.906], [9.285, 6.987, 6.218], [3.149, 9.836, 8.775], [7.388, 5.12, 13.068], [9.59, 3.572, 8.544], [6.321, 9.27, 5.285], [4.352, 3.55, 13.581], [9.541, 9.507, 8.126], [2.106, 0.849, 10.826], [3.066, 2.214, 5.984], [2.82, 5.641, 10.277], [0.346, 6.641, 5.826], [5.456, 4.768, 19.521], [8.793, 4.84, 19.453], [10.298, 0.734, 19.861], [3.421, 0.992, 22.08], [6.866, 0.913, 19.937], [8.671, 10.083, 21.602], [6.723, 1.979, 18.175], [6.92, 7.678, 23.615], [1.81, 1.114, 15.013], [0.723, 9.823, 14.743], [1.666, 5.952, 17.895], [10.474, 2.098, 18.399], [10.421, 6.239, 22.092], [3.417, 4.865, 23.565], [8.674, 3.575, 23.188], [6.462, 6.693, 15.312], [5.172, 8.826, 23.186], [8.964, 8.975, 18.016], [1.672, 7.355, 21.799], [5.17, 2.11, 21.795], [5.171, 7.358, 21.797], [3.419, 10.116, 23.548], [9.482, 7.594, 12.39], [8.519, 10.189, 19.514], [0.729, 0.843, 16.883], [3.121, 10.012, 14.555], [9.667, 3.78, 13.101], [10.156, 4.205, 17.775], [10.419, 7.678, 23.614], [3.421, 6.238, 22.092], [1.932, 2.894, 18.626], [10.296, 6.007, 16.702], [8.589, 1.204, 17.969], [10.372, 6.057, 19.938], [6.92, 6.242, 22.089], [3.493, 1.726, 18.188], [10.425, 2.425, 23.608], [7.181, 3.552, 19.345], [8.671, 8.829, 23.187], [3.313, 1.432, 16.272], [8.676, 4.834, 21.609], [1.675, 2.109, 21.79], [1.666, 10.081, 21.601], [10.253, 3.417, 20.004], [6.923, 10.121, 23.558], [3.459, 5.54, 19.771], [5.176, 10.082, 21.602], [10.426, 4.867, 23.566], [1.374, 4.698, 19.497], [3.421, 2.422, 23.615], [6.986, 6.004, 19.968], [0.616, 3.011, 15.251], [5.167, 4.831, 21.609], [5.17, 3.574, 23.19], [8.431, 8.508, 14.958], [6.922, 4.868, 23.56], [3.511, 6.783, 17.989], [5.168, 9.795, 19.54], [8.117, 7.009, 13.646], [4.889, 3.082, 18.462], [8.67, 7.358, 21.798], [10.423, 0.99, 22.082], [6.921, 2.428, 23.611], [1.671, 8.825, 23.186], [6.921, 0.992, 22.083], [3.424, 7.675, 23.618], [10.42, 10.119, 23.557], [8.672, 2.109, 21.795], [5.238, 5.732, 17.698], [8.307, 5.932, 17.633], [1.674, 3.574, 23.188], [1.671, 4.83, 21.607], [6.838, 5.059, 15.974], [1.413, 5.484, 12.672], [7.224, 3.313, 16.567], [7.639, 2.391, 13.021], [2.916, 2.959, 14.099], [7.028, 9.515, 14.185], [8.986, 5.687, 15.136], [7.554, 7.459, 18.601], [6.515, 8.055, 12.997], [1.052, 4.25, 13.891], [3.223, 7.886, 16.315], [3.974, 7.504, 13.688], [9.673, 9.713, 16.173], [6.142, 0.558, 14.314], [9.407, 1.898, 13.88], [2.239, 8.171, 14.635], [4.698, 0.336, 15.45], [3.613, 0.716, 19.887], [6.913, 8.888, 19.568], [1.517, 8.239, 12.774], [10.521, 9.882, 11.422], [1.262, 5.961, 15.204]]}, "run_times": ["melt and quench of 2 cells with the learned potential PET-MAD, 64 runs (166 atoms): 2,204 to 5,526 s each on 4 vCPUs (AMD EPYC, Intel Xeon).", "r²SCAN relaxation, 127 runs (166 atoms): 460 to 5,782 s each on 16 vCPUs (AMD EPYC, Intel Xeon).", "HSE06 single point, 4 runs (166 atoms): 668 to 1,312 s each on 16 vCPUs (AMD EPYC, Intel Xeon)."]}